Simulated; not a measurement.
{"formula": "NaCuZrTeSe2", "space_group": "Cmcm", "property": "Bader charges", "method": {"name": "r²SCAN, with Bader's analysis of the density", "program": "our DFT code", "known_error": "In our tests on over 100 crystals, our DFT code's and VASP's mean charges of an element differed by 0.01 e in the median, and by about 0.3 e at most, in perchlorates, where our DFT code's match a calculation with all the electrons."}, "notes": ["A Bader charge is not an oxidation state: in a salt it's usually smaller, and in an alloy it also counts how the atoms share the space.", "Our own script averages the atoms' charges, and gives any maximum of the density on a bond between two like atoms of a non-metal or metalloid to those atoms.", "Electrons between the atoms, as in an electride, count as an atom's unless the density has a maximum there.", "The values leave out spin–orbit coupling.", "The remaining notes are on the crystal's structure and ground state.", "r²SCAN puts Cu's and Ag's filled d levels too high, so such a compound's gap is typically 0.6 to 1.1 eV too narrow, and can close."], "values": {"mean_charges_e": {"Na": 0.87, "Cu": 0.21, "Zr": 1.96, "Te": -0.87, "Se": -1.08}, "mean_basin_volumes_Å3": {"Na": 10.3, "Cu": 14.3, "Zr": 14.0, "Te": 38.4, "Se": 34.4}}, "structure": {"cell": {"a": 3.901, "b": 14.154, "c": 10.562}, "sites": [["Na", "4c", 0, 0.2184, 0.25], ["Cu", "4c", 0, 0.5238, 0.25], ["Zr", "4a", 0, 0, 0], ["Te", "4c", 0, 0.9039, 0.25], ["Se", "8f", 0, 0.3763, 0.5662]], "relaxed_in": "r²SCAN", "starting_structure": "a calculated one from the Open Quantum Materials Database"}, "ground_state": {"method": "r²SCAN", "program": "our DFT code", "energy_above_hull_meV_per_atom": 18, "magnetic_order": "none"}, "notes_on_the_results": {"notes": ["The remaining notes are on the crystal's structure and ground state.", "Spin–orbit coupling takes the ground state's density of states at the Fermi level from 0.05 to 0.07 per eV per atom."]}, "run_times": {"this_property": ["Our DFT code, r²SCAN single point with Bader charges (12 atoms, 320 k-points): 23 s on 16 vCPUs (Intel Xeon)."]}}